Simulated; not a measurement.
{"formula": "BaTi(PO4)2", "space_group": "P-3m1", "property": "relaxed structure and formation energy", "method": {"name": "r²SCAN", "program": "dft", "known_error": "On oxides and halides in our tests, it missed measured formation enthalpies by 0.07 eV per atom and volumes by 1% on average. Its competing phases and elements may have used any of our builds. Put on one zero, their energies agreed within 0.13 meV per atom in nine of ten, but about one magnetic run in fifty ended in another state."}, "notes": ["A learned potential took the relaxation's first steps, and DFT finished it. No distortion of lower symmetry was looked for, except any that an order of spins or orbitals brings, so the crystal may be unstable against one.", "The hull is built from a list of measured and predicted phases of these elements, in the same method. Most of those were relaxed by a learned potential and then loosely by DFT, which in a few left the potential's cell as it was.", "In our tests the cohesive energies of 22 transition metals missed by 0.4 eV per atom on average, and a compound carries its elements' errors in proportion.", "A label such as O1 counts that element's sites, in the structure's order.", "The formation energy is relative to bcc Ba, ω-Ti (lower in r²SCAN than its usual form), black P (measured enthalpies usually start from red P or else from white P, which lies higher) and O₂ molecules.", "The gap in r²SCAN is typically 20 to 30% too narrow, by our tests."], "structure": {"cell": {"a": 5.155, "c": 7.361}, "sites": [["Ba", "1a", 0, 0, 0], ["Ti", "1b", 0, 0, 0.5], ["P", "2d", "1/3", "2/3", 0.2683], ["O", "2d", "1/3", "2/3", 0.0636], ["O", "6i", 0.1714, 0.8286, 0.3404]], "relaxed_in": "r²SCAN", "before_relaxation": {"source": "a calculated one from the Alexandria database", "space_group": "P-3m1", "cell": {"a": 5.2, "c": 7.509}, "sites": [["Ba", "1a", 0, 0, 0], ["Ti", "1b", 0, 0, 0.5], ["P", "2d", "1/3", "2/3", 0.2713], ["O", "2d", "1/3", "2/3", 0.0688], ["O", "6i", 0.1714, 0.8286, 0.3422]]}}, "values": {"formation_energy_eV_per_atom": -2.953, "energy_above_hull_meV_per_atom": 18, "cohesive_energy_eV_per_atom": 5.97, "band_gap_eV": 2.83, "gap_is_direct": true, "least_direct_gap_eV": 2.83, "density_g_per_cm3": 3.68, "volume_Å3_per_atom": 14.12, "magnetic_order": "none", "dimensions_of_bonding": 3, "is_polar": false, "nearest_neighbours_Å": {"P–O": 1.51, "Ti–O": 1.93, "Ba–O": 2.94}, "neighbours": {"Ba": "12 O (6 at 2.94 and 6 at 3.01 Å)", "Ti": "6 O at 1.93 Å [TiO₆ octahedron, angles 87 to 93°]", "P": "4 O (1 at 1.51 and 3 at 1.54 Å)", "O1": "1 P at 1.51 Å and 3 Ba at 3.01 Å", "O2": "1 P at 1.54 Å, 1 Ti at 1.93 Å (P–O–Ti 163°) and 1 Ba at 2.94 Å"}, "shortest_distances_of_other_pairs_Å": {"Ba–Ti": 3.68}, "lowest_mixture_of_other_formulas": [{"formula": "BaTi4(PO4)6", "space_group": "R-3", "share_of_atoms": 0.583, "formation_energy_eV_per_atom": -2.854, "structure_is_by_analogy": true}, {"formula": "Ba2P2O7", "space_group": "Pnma", "share_of_atoms": 0.367, "formation_energy_eV_per_atom": -3.018, "structure_is_from": "the Materials Project"}, {"formula": "TiO2", "space_group": "I4_1/amd", "share_of_atoms": 0.05, "formation_energy_eV_per_atom": -3.326, "structure_is_from": "the Materials Project"}], "energy_above_that_mixture_meV_per_atom": -15}, "measured": ["Measured on BaTi(PO4)2 (phase not stated): band gap 3.8 eV (298 K)."], "notes_on_the_results": {"notes": ["Through its 12 O, Ba shares faces with 2 Ti, and edges with 6 Ba and 6 P. Through its 6 O, Ti shares faces with 2 Ba, and corners with 6 P. Through its 4 O, P shares edges with 3 Ba, and corners with 3 Ti.", "The crystal lies 18 meV per atom above another structure of this formula, one from the Materials Project in space group C2/m. That structure has a formation energy of −2.970 eV per atom and 13.9 Å³ per atom, and is listed with 12 atoms in its primitive cell. On its own mesh of k-points, that structure's gap is 3.1 eV in r²SCAN.", "The TiO₂ in the mixture lies 14 meV per atom below its usual form, which is in space group P4_2/mnm (COD 9001681).", "No moments survive from a start with parallel spins.", "The band gap is direct, at Γ. The valence bands are as high at A, to within 0.01 eV."]}, "run_times": {"relaxation_and_ground_state": ["The learned potential PET-MAD, first guess at the structure, which DFT may not use (12 atoms): 16 s on 4 vCPUs (AMD EPYC).", "r²SCAN single point, 2 runs (12 atoms): 10 s (75 k-points, spin-polarised) and 12 s (245 k-points) on 4 vCPUs (AMD EPYC).", "r²SCAN relaxation (12 atoms, 75 k-points, 4 steps): 10 s on 4 vCPUs (AMD EPYC).", "r²SCAN single point with band energies, 2 runs (12 atoms, 75 k-points): 8 s (bands at 17 k-points) and 14 s (bands at 61 k-points) on 4 vCPUs (AMD EPYC).", "Together these used 4.7 vCPU-minutes."]}}